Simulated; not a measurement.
{"formula": "Ca2Al2Sn2O9", "space_group": "Pbcn", "property": "point defect", "of": {"defect": "Sn on Ca's site"}, "method": {"name": "r²SCAN supercell at one k-point, searched from several starting structures in PBEsol, corrected for its size, and set against HSE06's band edges", "program": "VASP 6.6.1, with our DFT code for the band edges and the permittivity, and pydefect 0.10.1 for the correction"}, "notes": ["Charges from +2 to 0 were calculated, in a supercell of 120 atoms whose images lie 10.5 Å apart. There, at one mean-value k-point, away from Γ, VASP relaxed eleven defect structures with PBEsol, and then, with r²SCAN, the best at each charge that the defect held. A relaxation stops, often at its first step in the second functional, once it is predicted to gain under 4 meV more in the first or 8 meV in the second, and that gain is counted. One that runs out of steps may have up to 50 meV left. The size correction (after Kumagai and Oba) uses a static permittivity of 9.0 to 9.9 by axis.", "The remaining notes are on the crystal's structure and ground state.", "The gap in r²SCAN is typically 20 to 30% too narrow, by our tests."], "caution": "Some of these results are doubtful; see the notes after them.", "values": {"host_band_gap_eV": 4.84, "stable_charges": [2, 0], "further_charges_may_be_stable": true, "transition_levels": [{"charges": "+2/0", "above_valence_band_eV": 3.03, "below_conduction_band_eV": 1.81}], "formation_energy_with_fermi_level_at_valence_band_top_eV": {"+2": -4.73, "+1": -1.64, "0": 1.32}, "formation_energy_with_fermi_level_in_mid_gap_eV": 0.11, "growth_for_these_energies": {"favours_the_defect": "most", "chemical_potentials_from_elements_at_0_K_eV": {"Sn": 0.0, "Ca": -4.23}, "in_equilibrium_with": ["elemental Sn", "solid Al₂O₃ from the Materials Project", "solid SnO₂ from the Materials Project"]}, "opposite_growth": {"chemical_potentials_from_elements_at_0_K_eV": {"Sn": -3.78, "Ca": -5.47}, "in_equilibrium_with": ["O₂ gas at 1000 K and 1 bar", "solid CaAl₂O₄ from the Materials Project", "solid Ca₂SnO₄ from the Materials Project"], "adds_to_formation_energy_eV": 2.53}, "capture_of_a_carrier": {"charge_before": 0, "captures": "hole", "zero_phonon_line_eV": 2.96, "relaxation_energy_eV": 1.07, "mean_phonon_energy_meV": 58, "huang_rhys_factor": 18.5, "classical_barrier_to_nonradiative_capture_eV": 0.83, "emission_peak_if_radiative_eV": 1.89, "emission_width_at_300_K_eV": 0.65}}, "structure": {"cell": {"a": 8.995, "b": 5.5, "c": 14.914}, "sites": [["Ca", "8d", 0.0669, 0.1376, 0.1459], ["Al", "8d", 0.1568, 0.3093, 0.5286], ["Sn", "8d", 0.1554, 0.3661, 0.834], ["O", "4c", 0, 0.4732, 0.25], ["O", "8d", 0.0146, 0.2279, 0.9259], ["O", "8d", 0.1618, 0.3089, 0.4095], ["O", "8d", 0.1674, 0.0353, 0.7723], ["O", "8d", 0.2271, 0.4199, 0.0717]], "relaxed_in": "r²SCAN", "starting_structure": "a measured one from the Crystallography Open Database"}, "ground_state": {"method": "r²SCAN", "program": "our DFT code", "energy_above_hull_meV_per_atom": 0, "magnetic_order": "none"}, "notes_on_the_results": {"notes": ["Aligned by the mean electrostatic potential, HSE06's valence-band top lies 0.83 eV below r²SCAN's, and its conduction-band bottom 0.21 eV above r²SCAN's, whose gap is 3.79 eV with the supercell's settings. These values leave out spin–orbit coupling, which hardly changes the ground state's gap. Unless it is said below, a deep level stays put while those edges move, so its depth changes by that edge's shift.", "The level (+2/0) takes more than one electron at once, but there the charge +1 lies 0.06 eV higher, so near that a negative U isn't shown.", "At a charge of +2, it has 7 O at 2.08 to 2.44 Å, where Ca had 7 O at 2.30 to 2.61 Å. At a charge of 0, it has 7 O at 2.27 to 2.62 Å, where Ca had 7 O at 2.30 to 2.61 Å.", "At a charge of 0 the defect can capture a hole from the valence-band top, which frees 2.96 eV. The atoms then move, by 2.3 amu^½ Å in mass-weighted distance, and give 1.07 eV to phonons, so the emission peaks at 1.89 eV. Of that relaxation, 0.29 eV is the correction for the cell's size, mostly for the ions' polarisation beyond it. The motion and its forces are only those within the cell. By the forces that set off that motion, the phonons' mean energy is 58 meV, and so the Huang–Rhys factor is 18. That makes the band 0.59 eV wide at half its height in the cold, and 0.65 eV at 300 K. The two states' parabolas cross 0.83 eV up, which is the classical barrier to capture without light. Any error in HSE06's gap passes into these energies. This capture is at the level (+1/0), 2.96 eV above the valence-band top and 1.87 eV below the conduction-band bottom. That isn't among the levels above, since the state at a charge of +1 misses being stable by 0.06 eV where it comes nearest. In that state, with one unpaired electron and 42% of the atoms' spin on one Sn, it has 7 O at 2.18 to 2.50 Å, where Ca had 7 O at 2.30 to 2.61 Å. Stiff modes rule the phonons' mean energy, so the Huang–Rhys factor is a lower bound. The hole is taken from its band's edge, though by this method it first traps itself in this crystal, by 0.80 eV, which would lower the zero-phonon line by as much. In our tests in GaN, this method's emission peaks were 0.15 to 0.9 eV too low.", "No run was made at a negative charge, since the search stops where PBEsol shows no level of the defect's own for more electrons, so such a state isn't ruled out.", "O₂ is taken as no richer than at 1000 K and 1 bar, and all else is at 0 K. With the Fermi level less than 2.36 eV above the valence-band top its energy is below zero, so it would form until it had pushed the Fermi level back.", "Only the nearest neighbours are listed, so longer bonds may be left out. HSE06 often makes so wide a gap too narrow, by a few tenths of an eV or, in the widest, by over 2 eV, so levels may lie further from one edge or both than is given, and one just inside the true gap may be missed. The edges' error also passes into the formation energies of charged states, and of those with a shallow or localised carrier."], "on_the_method": {"known_error": "This sort of defect wasn't checked systematically, but donors' levels deeper than 0.1 eV were 0.4 eV from measured ones on average, and anion vacancies' 0.6 eV; formation energies were 0.5 eV off for Schottky and Frenkel pairs, nearly all in halides, and a like calculation of neutral oxygen vacancies was 0.8 eV off."}}, "run_times": {"this_property": ["Our DFT code, HSE06 single point with band energies (60 atoms, 8 k-points, bands at 1 k-point): 2.9 min on 32 vCPUs (Intel Xeon).", "Our DFT code, r²SCAN single point with band energies (60 atoms, 30 k-points, bands at 4 k-points): 17 s on 16 vCPUs (Intel Xeon).", "Our DFT code, r²SCAN DFPT Γ-point phonons, permittivity and Born charges with their ground state (60 atoms, 12 k-points, further k-points of its own for the field's response): 10 s on one H100 GPU.", "pydefect, finite-size charge corrections, 10 runs: 2 to 3 s each on 4 vCPUs (AMD EPYC), summing to 24 s.", "Its runs, timed or not, include those on the perfect crystal, and any on an element, but not those behind its hull of competing phases."]}}